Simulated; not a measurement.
{"formula": "Mn2Pt6B", "space_group": "Fm-3m", "property": "plasma frequency and Fermi velocity", "method": {"name": "r²SCAN", "program": "The DFT code and BoltzTraP2 26.3.1", "known_error": "In our tests on 28 metals, its plasma frequencies missed the measured ones by 13% in the median and were mostly too high, most of all in the magnets Fe and FeSn, at 1.7 and 2.6 times the measured."}, "notes": ["BoltzTraP2 interpolated the bands from 364 irreducible k-points. The sums over the Fermi surface are at 300 K, without spin–orbit coupling. The plasma frequency is Drude's, unscreened. All electrons are taken to have one mean free path λ, which isn't calculated. Correlations that make electrons heavier are left out.", "These are the figures of the magnetic order that is given, and can change much with that order.", "The remaining notes are on the crystal's structure and ground state.", "r²SCAN can give a metal moments that are too large, or that the real one lacks, and can choose the wrong order."], "caution": "The crystal's structure or ground state is in some doubt; see the notes after the results.", "structure": {"cell": {"a": 8.064}, "sites": [["Mn", "8c", 0.25, 0.25, 0.25], ["Pt", "24e", 0.2574, 0, 0], ["B", "4a", 0, 0, 0]], "relaxed_in": "r²SCAN", "starting_structure": "a calculated one from the Alexandria database"}, "values": {"plasma_frequency_eV": 3.89, "rms_fermi_velocity_1e5_m_per_s": 4.72, "resistivity_times_mean_free_path_1e-16_ohm_m2": 17.4, "spin_polarisation_of_current_percent": 45}, "ground_state": {"method": "r²SCAN", "program": "dft", "energy_above_hull_meV_per_atom": 0, "magnetic_order": "ferromagnetic", "kind_of_order_is_decided_in_this_method": false}, "notes_on_the_results": {"notes": ["The mean plasma frequency is 3.30 eV for the majority spin and 2.05 eV for the minority spin, which add in squares. In these sums the two spins have 0.18 and 0.20 states per eV and atom, with root-mean-square velocities of 5.85 and 3.41 × 10⁵ m/s. With one relaxation time, the current's spin polarisation is 45%, in favour of the majority spin.", "The remaining notes are on the crystal's structure and ground state.", "The magnetic order is undecided, since the lowest states are too close to rank with confidence."]}, "run_times": {"this_property": ["r²SCAN single point with band energies (9 atoms, 864 k-points, bands at 29 k-points, spin-polarised): 19 s on 4 vCPUs (AMD EPYC).", "r²SCAN single point with band energies, 6 runs (9 atoms, 864 k-points, spin-polarised): from 11 s (bands at 72 k-points) to 27 s (bands at 320 k-points) on 16 vCPUs (AMD EPYC), summing to 2.0 min.", "BoltzTraP2, band interpolation and Boltzmann transport, 4 runs (9 atoms): from 14 s (22 bands, 72 irreducible k-points) to 24 s (22 bands, 364 irreducible k-points) on 4 vCPUs (AMD EPYC), summing to 78 s.", "Together these used 39 vCPU-minutes."]}}